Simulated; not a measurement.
{"formula": "BaMnAsF", "space_group": "P4/nmm", "property": "surface energy and band edges", "of": {"face": "(1 0 1)", "termination": "As, with MnF at 0.59 Å beneath it as cut"}, "method": {"name": "r²SCAN on a slab, with HSE06 for the band edges that are marked so", "program": "dft", "known_error": "Magnets with a gap are untested, and on ten faces of other crystals ionisation energies were on average 0.8 eV too low in r²SCAN and 0.4 eV off in HSE06, and up to 1.7 and 1.1 too low."}, "notes": ["The slab was started in the crystal's magnetic order, and no other was tried at the face.", "The band edges are the crystal's own, and leave out the face's states in the gap.", "The moments are sizes, for each element's outermost atoms, however deep those lie. Each is within a sphere whose radius is about 0.4 of its atom's shortest bond, so a change in that bond at the face changes the value by that alone.", "The cut breaks 8.9 Ba–As (3.52 Å), 4.5 Ba–F (2.63 Å) and 4.5 Mn–As (2.58 Å) bonds per nm², besides 4.5 Mn–Mn (3.02 Å) contacts, for the two new faces together.", "The slab's atoms weren't shaken in DFT, so any distortion that orders the orbitals at the face may have been missed. In our tests with a U on six faces whose ions have a choice of orbitals, shaking lowered two surface energies, by 12 and 23%.", "The slab is bare and stoichiometric. A learned potential (PET-OMat) chose its cut and starting positions, from which r²SCAN relaxed it, with its middle held. A reconstruction may have been missed.", "The remaining notes are on the crystal's structure and ground state.", "r²SCAN can choose the wrong magnetic order, or give one to a crystal that really has none."], "caution": "The crystal's structure or ground state is in some doubt; see the notes after the results.", "values": {"surface_energy_J_per_m2": 0.76, "ionisation_energy_eV": 4.24, "electron_affinity_eV": 2.93, "ionisation_energy_hse06_eV": 4.69, "electron_affinity_hse06_eV": 2.82, "gap_at_face_eV": 1.1, "filled_surface_states_above_valence_top_eV": 0.2, "tensile_surface_stress_averaged_over_directions_N_per_m": 0.3, "outer_atoms_move_out_from_slab_middle_A": {"As": -0.11}, "moment_within_spheres_of_topmost_atoms_μB": {"Mn": 4.0}, "their_moment_within_spheres_in_the_crystal_μB": {"Mn": 4.02}}, "structure": {"origin_choice": 2, "cell": {"a": 4.266, "c": 9.606}, "sites": [["Ba", "2c", 0.25, 0.25, 0.3391], ["Mn", "2a", 0.75, 0.25, 0], ["As", "2c", 0.25, 0.25, 0.8492], ["F", "2b", 0.75, 0.25, 0.5]], "relaxed_in": "r²SCAN", "starting_structure": "a calculated one from the Open Quantum Materials Database", "slab": {"atoms": 80, "thickness_A": 19.5, "surface_cell": {"a": 4.27, "b": 21.02, "gamma": 90.0}}}, "ground_state": {"method": "r²SCAN", "program": "dft", "energy_above_hull_meV_per_atom": 0, "magnetic_order": "antiferromagnetic"}, "notes_on_the_results": {"notes": ["The remaining notes are on the crystal's structure and ground state.", "Without a U, the gap in r²SCAN of a compound with moments on an open d shell can be several times too narrow."]}, "run_times": {"this_property": ["The learned potential PET-OMat, first guess at the structure, which DFT may not use (8 atoms): 8 s on 4 vCPUs (Intel Xeon).", "The learned potential PET-OMat, screening and relaxations of candidate slabs, 5 runs (at most 96 atoms): from 21 s (1 face) to 1.9 min (13 faces) on 16 vCPUs, summing to 4.0 min.", "r²SCAN single point, 11 runs (spin-polarised): from 19 s (8 atoms, 1,183 k-points) to 5.2 min (24 atoms, 169 k-points, cell with vacuum) on 16 vCPUs (AMD EPYC), summing to 14 min.", "r²SCAN single point, 5 runs (spin-polarised): from 11 s (8 atoms, 90 k-points) to 31 s (16 atoms, 35 k-points) on 4 vCPUs (AMD EPYC), summing to 1.9 min.", "r²SCAN relaxation in a fixed cell, 6 runs (spin-polarised, cell with vacuum): from 43 s (24 atoms, 8 k-points, 5 steps) to 3.1 min (80 atoms, 4 k-points, 6 steps) on 16 vCPUs (AMD EPYC), summing to 8.9 min.", "r²SCAN single point with band energies, 3 runs (spin-polarised, cell with vacuum): from 2.1 min (40 atoms, 15 k-points, bands at 21 k-points) to 6.3 min (80 atoms, 5 k-points, bands at 15 k-points) on 16 vCPUs (AMD EPYC), summing to 11 min.", "r²SCAN single point with band energies (8 atoms, 75 k-points, bands at 1 k-point, spin-polarised): 15 s on 4 vCPUs (AMD EPYC).", "HSE06 single point with band energies (8 atoms, 75 k-points, bands at 1 k-point, spin-polarised): 37 s on 16 vCPUs (AMD EPYC).", "HSE06 single point, 3 runs (spin-polarised, cell with vacuum): from 23 min (24 atoms, 6 k-points) to 82 min (48 atoms, 3 k-points) on 16 vCPUs (AMD EPYC), summing to 2.6 h.", "Together these used 51 vCPU-hours.", "These runs were for 4 cuts of its faces together."]}}